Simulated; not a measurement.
{"formula": "Cs2BrF", "space_group": "P4/nmm", "property": "effective masses", "method": {"name": "r²SCAN+rVV10 without spin–orbit coupling or phonons, as the bare bands' conductivity masses, averaged over each edge's carriers at 300 K", "program": "The DFT code and BoltzTraP2 26.3.1", "known_error": "We have no test on bands as narrow as its holes', whose masses depend strongly on the functional, and whose real carriers often hop as small polarons, while in our tests the electrons' masses of 12 semiconductors were 8% off HSE06's."}, "notes": ["A carrier's mass is the harmonic mean over directions.", "The distance to the next band is the least at one k-point, among the states within 0.1 eV of the edge.", "Spin–orbit coupling splits a degenerate valence top, and can make the holes' density-of-states mass lighter.", "The remaining notes are on the crystal's structure and ground state.", "The gap of a halide in r²SCAN+rVV10 is typically 25 to 35% too narrow, by our tests."], "structure": {"origin_choice": 2, "cell": {"a": 5.341, "c": 10.458}, "sites": [["Cs", "2a", 0.75, 0.25, 0], ["Cs", "2c", 0.25, 0.25, 0.3538], ["Br", "2c", 0.25, 0.25, 0.7052], ["F", "2c", 0.25, 0.25, 0.0967]], "relaxed_in": "r²SCAN+rVV10", "starting_structure": "a calculated one from the Alexandria database"}, "values": {"electron_mass_mₑ": 0.46, "electron_masses_by_direction_mₑ": {"in the ab plane": 0.41, "along c": 0.58}, "electron_density_of_states_mass_mₑ": 0.45, "effective_density_of_conduction_states_at_300_K_per_cm3": 7.6e+18, "conduction_bottom_at": "Γ", "distance_to_the_next_conduction_band_eV": 0.55, "hole_mass_mₑ": 8.6, "hole_masses_by_direction_mₑ": {"in the ab plane": 7.3, "along c": 14}, "hole_density_of_states_mass_mₑ": 17, "effective_density_of_valence_states_at_300_K_per_cm3": 1.7e+21, "valence_top_at": "Z", "distance_to_the_next_valence_band_eV": 0.0}, "ground_state": {"method": "r²SCAN+rVV10", "program": "dft", "energy_above_hull_meV_per_atom": 46, "magnetic_order": "none"}, "notes_on_the_results": {"notes": ["The valence band comes within 0.02 eV of its top at Γ too.", "Two bands meet at the valence top, to within 5 meV."]}, "run_times": {"this_property": ["r²SCAN+rVV10 single point with band energies, 3 runs (8 atoms, 36 k-points): from 5 s (bands at 1 k-point) to 11 s (bands at 30 k-points) on 4 vCPUs (Intel Xeon), summing to 24 s.", "r²SCAN+rVV10 single point with band energies, 4 runs (8 atoms, 36 k-points): from 6 s (bands at 153 k-points) to 16 s (bands at 320 k-points) on 16 vCPUs (Intel Xeon), summing to 37 s.", "BoltzTraP2, band interpolation and Boltzmann transport (8 atoms, 7 bands, 313 irreducible k-points): 12 s on 4 vCPUs (Intel Xeon).", "Together these used 12 vCPU-minutes."]}}